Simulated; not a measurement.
{"formula": "Ca2Ni3RuP4", "space_group": "P-4m2", "property": "plasma frequency and Fermi velocity", "method": {"name": "r²SCAN", "program": "The DFT code and BoltzTraP2 26.3.1", "known_error": "In our tests on 28 metals, its plasma frequencies missed the measured ones by 13% in the median and were mostly too high, most of all in the magnets Fe and FeSn, at 1.7 and 2.6 times the measured."}, "notes": ["BoltzTraP2 interpolated the bands from 3281 irreducible k-points. The sums over the Fermi surface are at 300 K, without spin–orbit coupling. The plasma frequency is Drude's, unscreened. All electrons are taken to have one mean free path λ, which isn't calculated. Correlations that make electrons heavier are left out.", "These are the figures of the magnetic order that is given, and can change much with that order."], "caution": "The crystal's structure or ground state is in some doubt; see the notes after the results.", "structure": {"cell": {"a": 3.959, "c": 9.334}, "sites": [["Ca", "2g", 0, 0.5, 0.2621], ["Ni", "1a", 0, 0, 0], ["Ni", "2g", 0, 0.5, 0.6164], ["Ru", "1b", 0.5, 0.5, 0], ["P", "1c", 0.5, 0.5, 0.5], ["P", "1d", 0, 0, 0.5], ["P", "2g", 0, 0.5, 0.8627]], "relaxed_in": "r²SCAN", "starting_structure": "a calculated one from the Alexandria database"}, "values": {"plasma_frequency_eV": 3.18, "rms_fermi_velocity_1e5_m_per_s": 3.09, "resistivity_times_mean_free_path_1e-16_ohm_m2": 17.9, "lowest_plasma_frequency_eV": 1.63, "highest_plasma_frequency_eV": 3.72, "resistivity_times_mean_free_path_along_best_axis_1e-16_ohm_m2": 13.3, "resistivity_times_mean_free_path_along_worst_axis_1e-16_ohm_m2": 58.5}, "ground_state": {"method": "r²SCAN", "program": "dft", "energy_above_hull_meV_per_atom": 73, "magnetic_order": "antiferromagnetic", "kind_of_order_is_decided_in_this_method": false}, "notes_on_the_results": {"notes": ["The plasma frequency is 3.72 eV in the ab plane and 1.63 along c, with a root mean square of 3.18. On their own k-mesh, these sums have 0.59 states per eV and atom at the Fermi level.", "The resistivity times λ is 13.3 × 10⁻¹⁶ Ω m² in the ab plane and 58.5 along c, with a harmonic mean of 17.9.", "The remaining notes are on the crystal's structure and ground state.", "The magnetic order is undecided, since the lowest states are too close to rank with confidence. DFT often gives a metal weak moments that the real one lacks, so this one's may not be real."]}, "run_times": {"this_property": ["r²SCAN single point with band energies, 23 runs (20 atoms, 324 k-points, spin-polarised): from 33 s (bands at 44 k-points) to 2.8 min (bands at 320 k-points) on 16 vCPUs (AMD EPYC), summing to 40 min.", "BoltzTraP2, band interpolation and Boltzmann transport, 5 runs (20 atoms, 24 bands): from 5 s (44 irreducible k-points) to 19 s (1,200 irreducible k-points) on 4 vCPUs (AMD EPYC), summing to 47 s.", "BoltzTraP2, band interpolation and Boltzmann transport (20 atoms, 24 bands, 3,281 irreducible k-points): 81 s on 32 vCPUs (AMD EPYC).", "Together these used 12 vCPU-hours."]}}